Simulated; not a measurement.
{"formula": "SrCu3O4", "space_group": "P4/mmm", "property": "band gap", "method": {"name": "HSE06, without phonons or spin–orbit coupling", "program": "dft", "known_error": "In our tests on nine magnetic oxides of copper, HSE06's gap was always wider than the measured one, by 1.4 eV on average."}, "notes": ["Whether the gap is direct is judged in the zone of the magnetic cell, which is twice as large as the crystal's primitive cell and folds its bands.", "The remaining notes are on the crystal's structure and ground state.", "Without a U, r²SCAN can turn an insulating oxide or halide with moments into a metal.", "r²SCAN can give a metal moments that are too large, or that the real one lacks, and can choose the wrong order."], "caution": "The crystal's structure or ground state is in some doubt; see the notes after the results.", "values": {"band_gap_eV": 1.99, "gap_type": "indirect", "least_direct_gap_eV": 2.99, "sizes_of_the_largest_moments_within_atomic_spheres_μB": {"Cu": 0.72}}, "structure": {"cell": {"a": 5.461, "c": 3.56}, "sites": [["Sr", "1a", 0, 0, 0], ["Cu", "1d", 0.5, 0.5, 0.5], ["Cu", "2e", 0, 0.5, 0.5], ["O", "4k", 0.2509, 0.2509, 0.5]], "relaxed_in": "r²SCAN", "starting_structure": "a calculated one from the Open Quantum Materials Database"}, "ground_state": {"method": "r²SCAN", "program": "dft", "energy_above_hull_meV_per_atom": 38, "band_gap_eV": 0.0, "magnetic_order": "antiferromagnetic", "kind_of_order_is_decided_in_this_method": false}, "notes_on_the_results": {"notes": ["The structure was relaxed as a metal's, since r²SCAN leaves it no gap.", "The remaining notes are on the crystal's structure and ground state.", "Another structure of this formula, one built by analogy in space group Cmmm, lies 11 meV per atom below the crystal.", "The magnetic order is undecided, since the lowest states are too close to rank with confidence."]}, "run_times": {"this_property": ["HSE06 single point with band energies, 2 runs (16 atoms, 64 k-points, spin-polarised): 56 s (bands at 2 k-points) and 68 s (bands at 4 k-points) on 16 vCPUs (AMD EPYC)."]}}